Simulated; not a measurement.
{"formula": "Sr2AuGaN", "space_group": "P2_1/m", "property": "electric field gradients and quadrupole couplings", "method": {"name": "r²SCAN", "program": "dft", "known_error": "These runs use's own PAW data, which differ from the ground state's."}, "notes": ["The gradients are for atoms at rest. Vzz is the tensor's principal value of largest size. A coupling is the size of eQVzz/h, for the isotope's tabulated quadrupole moment Q (Stone, IAEA, INDC(NDS)-0833, 2021). A site's number counts its element's sites in the structure's order.", "Spin–orbit coupling is left out, which can move the gradients at and beside Au. In our tests it moved some heavy elements' by next to nothing, and Bi's in Bi₂Se₃ by over half."], "caution": "Some of these results are doubtful; see the notes after them.", "structure": {"cell": {"a": 7.269, "b": 4.098, "c": 8.322, "beta": 108.07}, "sites": [["Sr", "2e", 0.1802, 0.25, 0.3891], ["Sr", "2e", 0.191, 0.25, 0.9525], ["Au", "2e", 0.6729, 0.25, 0.2979], ["Ga", "2e", 0.553, 0.25, 0.748], ["N", "2e", 0.8232, 0.25, 0.832]], "relaxed_in": "r²SCAN", "starting_structure": "a calculated one from the Alexandria database"}, "values": {"sites": {"Sr1": {"Vzz_1e21_V_per_m2": 3.8, "asymmetry": 0.07, "isotope": "87Sr", "quadrupole_coupling_size_MHz": 28.0, "highest_NQR_line_MHz": 4.67}, "Sr2": {"Vzz_1e21_V_per_m2": -1.63, "asymmetry": 0.0, "isotope": "87Sr", "quadrupole_coupling_size_MHz": 12.0, "highest_NQR_line_MHz": 2.0}, "Au": {"Vzz_1e21_V_per_m2": 30.8, "asymmetry": 0.34, "Vzz_axis": "at 88° to its shortest bond (to Ga)", "isotope": "197Au", "quadrupole_coupling_size_MHz": 407, "highest_NQR_line_MHz": 208}, "Ga": {"Vzz_1e21_V_per_m2": -18.7, "asymmetry": 0.41, "isotope": "69Ga", "quadrupole_coupling_size_MHz": 77.5, "highest_NQR_line_MHz": 39.8}, "N": {"Vzz_1e21_V_per_m2": 0.76, "asymmetry": 0.5, "isotope": "14N", "quadrupole_coupling_size_MHz": 0.377, "highest_NQR_line_MHz": 0.329}}}, "ground_state": {"method": "r²SCAN", "program": "dft", "energy_above_hull_meV_per_atom": 51, "magnetic_order": "none"}, "notes_on_the_results": {"notes": ["By Löwdin's projections in the DFT code, Au's d orbitals hold 9.64 electrons, and dxy + dx²−y² − (dxz + dyz)/2 − dz² is −0.04, with z along the axis of Vzz. These counts move charge from anions to cations, so they compare only between sites with like neighbours, and to about 0.03 electron. A positive imbalance makes Vzz more positive, but uneven p orbitals, which aren't counted, often outweigh it.", "The gradient at Au is less sure than the known error says. Those of linear gold(I) were 11 to 38% too small, and those of square-planar gold(III) up to 1.9 mm/s off, most of all where the measured one is near zero.", "At Sr1, Sr2, Ga and N, a coarser mesh of k-points may change the gradient by up to a quarter, or by 0.04 × 10²¹ V/m² where it is small."]}, "run_times": {"this_property": ["r²SCAN single point with electric field gradients (10 atoms, 1,680 k-points): 86 s on 16 vCPUs (Intel Xeon).", "r²SCAN single point with electric field gradients on a coarser k-mesh as a check (10 atoms, 792 k-points): 56 s on 4 vCPUs (Intel Xeon).", "r²SCAN single point (10 atoms, 360 k-points): 34 s on 16 vCPUs (Intel Xeon).", "Together these used 36 vCPU-minutes."]}}